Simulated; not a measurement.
{"material": "TiSb₂ on c-BN(001)", "family": "contacts to nitride semiconductors", "design": {"semiconductor": "c-BN", "face": "(001)", "contact": "TiSb2"}, "name": "TiSb₂ on c-BN(001)", "semiconductor": "c-BN", "semiconductor_face": "(001)", "contact": "TiSb2", "contact_structure": "relaxed from COD 8100156", "contact_space_group": "I4/mcm", "spin": "none, so any magnetic order is left out", "terminating_element": null, "segregated_element": null, "method": "Periodic cells of alternating semiconductor and contact, each with two interfaces and its own orientation of the contact, which takes the strain. The learned potential PET-MAD chose each cell's endings and arrangement. Our DFT code then relaxed all but the semiconductor's middle in r²SCAN (PAW, 480 eV). A barrier joins r²SCAN's Fermi level to the bulk's HSE06 band edges through the electrostatic potential in that middle, with spin–orbit coupling in the valence edge. It and the interface energy are means of the cell's two interfaces. The interface energy is against the bulk semiconductor and the strained contact, whose strain energy is the learned potential's, at the chemical potentials given, which are in the middle of any range that is left free, and against the pure element for any added atoms. That with no reservoir has each cell at the potentials that favour it least, of those that the two crystals allow. A relaxation has settled once its forces are under 0.12 eV/Å and the next step promises under 0.03 eV, or once they are under 0.35 eV/Å and two steps have gained under 0.03 eV.", "check_against_measurements": {"summary": "This method failed its comparison with measurements on such contacts. Against published electron barriers of 13 contacts on GaN and AlN, it was 1.16 eV off (root mean square), though studies of n-type and p-type layers differ by more than that among themselves. Within one study, the difference between two contacts was 1.00 eV off, which is worse than the 0.42 eV of predicting none. AlGaN₂, BN, most compounds and interface energies are unchecked. That comparison came before the search was made to favour stoichiometric faces, and a rerun of most of its cases was still worse than predicting none. The calculated gaps of GaN and AlN are 3.15 and 5.61 eV, against a measured 3.43 (Liu et al., MRS Proceedings) and 6.02 (Physical Review B 82, 075208, 2010). So these values are this method's, and aren't known to be a real contact's.", "properties": {}}, "notes": ["every interface is clean and at 0 K; the search lets the outer 3 to 4 Å of each crystal mix, which for a reactive metal can take up most or all of the contact, as that may be only 11 Å thick", "the search is short and can miss the lowest arrangement, and the barriers have no image lowering or band bending", "the k-mesh is shifted to leave out the zone's centre, so states at a band's very edge aren't sampled; a negative barrier means that the Fermi level lies in the band, and its size is rough", "VASP supplied the band edges' small steps from the k-mesh to the true extrema, and the spin–orbit shift", "in choosing the cells, any more or less N than a stoichiometric face has was priced at whichever end of the semiconductor's range of chemical potentials favours it least"], "electron_barrier_eV": 2.83, "hole_barrier_eV": 2.96, "hse06_band_gap_eV": 5.78, "interface_energy_J_per_m2": 3.88, "interface_energy_with_no_reservoir_J_per_m2": 4.37, "values_are": "means over the cells", "cells_without_a_result": 0, "barrier_standard_error_eV": 0.27, "barrier_standard_error_is": "from these cells' scatter", "chemical_potentials_against_the_elements_eV": {"B": -1.32, "N": -1.32, "Ti": -0.63, "Sb": -0.32}, "cells": [{"contact_face": "(211)", "contact_strains_percent": [4.1, 2.6], "area_angstrom2": 52.2, "formula": "B80N80Sb19Ti13", "electron_barrier_eV": 3.09, "hole_barrier_eV": 2.69, "interface_energy_J_per_m2": 3.96, "k_mesh": [6, 4, 1], "largest_force_eV_per_angstrom": 0.335, "relaxation_settled": true, "thickest_mixed_layer_angstrom": 0.0, "contact_atoms": 32, "contact_atoms_over_3.6_angstrom_from_the_semiconductors": 18, "structure_from_the_learned_potential": {"lattice_angstrom": [[-2.555, 5.11, 0.0], [-7.665, -5.11, 0.0], [1.949, 4.337, 32.038]], "species": ["Sb", "Sb", "Ti", "Ti", "Sb", "Sb", "Sb", "Sb", "Ti", "Ti", "Ti", "B", "B", "B", "B", "N", "N", "N", "N", "N", "N", "N", "N", "B", "B", "B", "B", "B", "B", "B", "B", "N", "N", "N", "N", "N", "N", "N", "N", "B", "B", "B", "B", "B", "B", "B", "B", "N", "N", "N", "N", "N", "N", "N", "N", "B", "B", "B", "B", "B", "B", "B", "B", "N", "N", "N", "N", "N", "N", "N", "N", "B", "B", "B", "B", "B", "B", "B", "B", "N", "N", "N", "N", "N", "N", "N", "N", "B", "B", "B", "B", "B", "B", "B", "B", "N", "N", "N", "N", "N", "N", "N", "N", "B", "B", "B", "B", "B", "B", "B", "B", "N", "N", "N", "N", "N", "N", "N", "N", "B", "B", "B", "B", "B", "B", "B", "B", "N", "N", "N", "N", "N", "N", "N", "N", "B", "B", "B", "B", "B", "B", "B", "B", "N", "N", "N", "N", "N", "N", "N", "N", "B", "B", "B", "B", "B", "B", "B", "B", "N", "N", "N", "N", "N", "N", "N", "N", "B", "B", "B", "B", "Ti", "Ti", "Sb", "Sb", "Ti", "Sb", "Ti", "Sb", "Sb", "Sb", "Sb", "Ti", "Ti", "Sb", "Sb", "Sb", "Sb", "Ti", "Ti", "Sb", "Sb"], "cartesian_positions_angstrom": [[-7.575, -0.142, -13.692], [-4.198, -1.514, -13.151], [-1.662, 2.616, -13.191], [-4.327, 3.205, -11.63], [-6.922, -3.002, -11.488], [-6.038, 0.318, -11.248], [-9.607, -0.782, -10.944], [-2.426, 0.996, -10.967], [-3.907, -1.271, -9.817], [-4.601, 1.537, -9.399], [-7.559, -1.273, -9.199], [-3.955, 3.81, -9.041], [-1.425, 1.295, -8.946], [-6.84, 1.22, -8.887], [-5.976, -3.859, -8.753], [-1.272, 0.004, -8.236], [-6.362, 2.516, -8.179], [-3.901, 0.012, -8.175], [-8.878, -2.623, -8.15], [-6.393, -2.612, -8.098], [-3.79, 2.684, -8.067], [-6.456, 0.018, -8.051], [-8.903, 0.024, -8.068], [-2.636, 0.017, -7.276], [-5.133, -0.017, -7.252], [-10.193, -0.023, -7.241], [-2.525, 2.588, -7.24], [-5.114, -2.529, -7.202], [-5.104, 2.575, -7.201], [-7.654, -2.62, -7.183], [-7.668, -0.006, -7.103], [-2.556, 1.281, -6.351], [-2.579, -1.255, -6.338], [-2.54, 3.839, -6.322], [-5.102, 1.283, -6.316], [-5.114, -1.274, -6.316], [-7.67, -3.866, -6.3], [-7.669, -1.313, -6.275], [-7.656, 1.291, -6.263], [-3.829, 1.284, -5.417], [-3.838, 3.837, -5.419], [-1.285, 1.264, -5.408], [-3.84, -1.263, -5.408], [-8.944, -1.289, -5.388], [-6.39, -3.839, -5.381], [-6.372, 1.289, -5.39], [-6.386, -1.286, -5.388], [-3.837, 2.559, -4.524], [-3.83, 0.008, -4.518], [-1.292, 2.545, -4.51], [-1.29, -0.007, -4.516], [-6.38, 0.002, -4.506], [-3.828, -2.544, -4.509], [-8.943, -0.008, -4.5], [-6.385, -2.56, -4.498], [-2.56, -0.0, -3.603], [-2.562, 2.554, -3.606], [-0.005, -0.001, -3.604], [-7.671, -2.557, -3.605], [-7.663, -0.0, -3.602], [-5.104, -2.554, -3.596], [-5.103, 0.003, -3.604], [-5.109, 2.558, -3.606], [-2.555, 1.278, -2.71], [-2.555, 3.832, -2.71], [-7.665, -3.832, -2.71], [-7.665, -1.278, -2.71], [-7.665, 1.278, -2.71], [-5.11, -1.278, -2.71], [-5.11, 1.278, -2.71], [-2.555, -1.278, -2.71], [-3.832, 3.832, -1.807], [-1.278, 1.278, -1.807], [-8.942, -1.278, -1.807], [-6.387, -3.832, -1.807], [-6.387, -1.278, -1.807], [-6.387, 1.278, -1.807], [-3.832, -1.278, -1.807], [-3.832, 1.278, -1.807], [-1.278, 0.0, -0.903], [-1.278, 2.555, -0.903], [-8.942, 0.0, -0.903], [-6.387, -2.555, -0.903], [-6.387, 0.0, -0.903], [-6.387, 2.555, -0.903], [-3.832, 0.0, -0.903], [-3.832, 2.555, -0.903], [-2.555, 2.555, 0.0], [0.0, 0.0, 0.0], [-7.665, -2.555, 0.0], [-7.665, 0.0, 0.0], [-5.11, -2.555, 0.0], [-5.11, 0.0, 0.0], [-5.11, 2.555, 0.0], [-2.555, 0.0, 0.0], [-2.555, 3.832, 0.903], [-7.665, -3.832, 0.903], [-7.665, -1.278, 0.903], [-7.665, 1.278, 0.903], [-5.11, -1.278, 0.903], [-5.11, 1.278, 0.903], [-2.555, -1.278, 0.903], [-2.555, 1.278, 0.903], [-1.278, 1.278, 1.807], [-8.942, -1.278, 1.807], [-6.387, -3.832, 1.807], [-6.387, -1.278, 1.807], [-6.387, 1.278, 1.807], [-3.832, -1.278, 1.807], [-3.832, 1.278, 1.807], [-3.832, 3.832, 1.807], [-1.278, 2.555, 2.71], [-8.942, 0.0, 2.71], [-6.387, -2.555, 2.71], [-6.387, 0.0, 2.71], [-6.387, 2.555, 2.71], [-3.832, 0.0, 2.71], [-3.832, 2.555, 2.71], [-1.278, 0.0, 2.71], [-0.001, 0.007, 3.603], [-7.663, -2.556, 3.602], [-7.664, 0.009, 3.604], [-5.109, -2.555, 3.604], [-5.107, 0.004, 3.607], [-5.109, 2.56, 3.608], [-2.555, 0.004, 3.606], [-2.556, 2.563, 3.605], [-2.559, 1.284, 4.506], [-7.664, -1.273, 4.505], [-7.67, -3.83, 4.51], [-5.112, 1.279, 4.507], [-5.11, -1.276, 4.51], [-2.551, 3.84, 4.512], [-7.655, 1.282, 4.511], [-2.559, -1.272, 4.518], [-6.384, -3.827, 5.386], [-1.29, 1.284, 5.394], [-8.938, -1.276, 5.396], [-6.374, 1.273, 5.399], [-6.384, -1.267, 5.402], [-3.832, 3.832, 5.404], [-3.834, 1.282, 5.402], [-3.835, -1.274, 5.406], [-6.394, -2.552, 6.298], [-8.923, 0.008, 6.288], [-6.373, 2.54, 6.302], [-1.285, 0.012, 6.301], [-1.286, 2.555, 6.306], [-6.374, 0.011, 6.324], [-3.812, 2.546, 6.326], [-3.843, 0.017, 6.319], [-2.542, 5.107, 7.158], [-5.111, -2.557, 7.156], [-7.701, -2.547, 7.196], [-5.068, 2.526, 7.212], [-7.638, 0.0, 7.217], [-2.59, 0.02, 7.208], [-2.528, 2.573, 7.256], [-5.101, 0.011, 7.276], [-2.586, 3.867, 8.088], [-7.664, -1.278, 8.079], [-5.022, -1.278, 8.104], [-2.562, -1.271, 8.114], [-7.685, 1.313, 8.138], [-7.676, -3.861, 8.153], [-2.486, 1.289, 8.143], [-5.15, 1.289, 8.174], [-3.819, -1.69, 8.82], [-3.817, 4.093, 8.896], [-1.267, 0.902, 8.898], [-6.433, 1.644, 8.945], [-6.41, -2.291, 9.193], [-8.929, -0.177, 9.314], [-3.784, 1.512, 9.974], [-6.646, 0.187, 10.884], [-1.684, -0.443, 11.081], [-8.039, -3.176, 11.101], [-4.41, -0.207, 12.403], [-9.627, -1.019, 12.584], [-5.18, 2.635, 13.005], [-2.151, 1.147, 13.547], [-6.132, -2.487, 13.114], [-7.058, 0.276, 13.734], [-7.141, -4.472, 15.068], [-4.551, -0.281, 15.293], [-3.816, 3.386, 15.543], [-8.002, -1.679, 15.795], [-7.113, 1.979, 16.04], [-2.088, 1.064, 16.409], [-4.689, 1.456, 17.672], [-7.321, -4.565, 17.963], [-6.549, -0.955, 18.134]]}, "structure_relaxed_in_r2scan": {"lattice_angstrom": [[-2.555, 5.11, 0.0], [-7.665, -5.11, 0.0], [2.234, 4.302, 31.927]], "species": ["Sb", "Sb", "Ti", "Ti", "Sb", "Sb", "Sb", "Sb", "Ti", "Ti", "Ti", "B", "B", "B", "B", "N", "N", "N", "N", "N", "N", "N", "N", "B", "B", "B", "B", "B", "B", "B", "B", "N", "N", "N", "N", "N", "N", "N", "N", "B", "B", "B", "B", "B", "B", "B", "B", "N", "N", "N", "N", "N", "N", "N", "N", "B", "B", "B", "B", "B", "B", "B", "B", "N", "N", "N", "N", "N", "N", "N", "N", "B", "B", "B", "B", "B", "B", "B", "B", "N", "N", "N", "N", "N", "N", "N", "N", "B", "B", "B", "B", "B", "B", "B", "B", "N", "N", "N", "N", "N", "N", "N", "N", "B", "B", "B", "B", "B", "B", "B", "B", "N", "N", "N", "N", "N", "N", "N", "N", "B", "B", "B", "B", "B", "B", "B", "B", "N", "N", "N", "N", "N", "N", "N", "N", "B", "B", "B", "B", "B", "B", "B", "B", "N", "N", "N", "N", "N", "N", "N", "N", "B", "B", "B", "B", "B", "B", "B", "B", "N", "N", "N", "N", "N", "N", "N", "N", "B", "B", "B", "B", "Ti", "Ti", "Sb", "Sb", "Ti", "Sb", "Ti", "Sb", "Sb", "Sb", "Sb", "Ti", "Ti", "Sb", "Sb", "Sb", "Sb", "Ti", "Ti", "Sb", "Sb"], "cartesian_positions_angstrom": [[-7.673, -0.097, -13.684], [-4.274, -1.504, -13.136], [-1.801, 2.674, -13.164], [-4.379, 3.188, -11.6], [-7.042, -2.977, -11.444], [-6.11, 0.463, -11.267], [-9.63, -0.794, -10.931], [-2.46, 0.967, -10.967], [-4.0, -1.235, -9.832], [-4.622, 1.521, -9.4], [-7.614, -1.246, -9.174], [-3.916, 3.805, -9.078], [-1.412, 1.296, -8.958], [-6.831, 1.208, -8.938], [-5.992, -3.848, -8.719], [-1.264, 0.002, -8.243], [-6.386, 2.513, -8.201], [-3.886, 0.012, -8.184], [-8.883, -2.626, -8.145], [-6.393, -2.591, -8.094], [-3.786, 2.693, -8.09], [-6.461, 0.014, -8.064], [-8.916, 0.026, -8.069], [-2.637, 0.021, -7.294], [-5.129, -0.017, -7.28], [-10.2, -0.026, -7.251], [-2.532, 2.587, -7.255], [-5.099, -2.512, -7.228], [-5.104, 2.574, -7.237], [-7.655, -2.629, -7.186], [-7.671, 0.003, -7.116], [-2.552, 1.287, -6.361], [-2.579, -1.258, -6.366], [-2.541, 3.838, -6.33], [-5.108, 1.285, -6.343], [-5.115, -1.27, -6.329], [-7.665, -3.871, -6.306], [-7.676, -1.302, -6.292], [-7.653, 1.298, -6.272], [-3.835, 1.282, -5.449], [-3.843, 3.841, -5.448], [-1.284, 1.267, -5.433], [-3.835, -1.267, -5.436], [-8.949, -1.286, -5.404], [-6.383, -3.836, -5.398], [-6.372, 1.287, -5.417], [-6.391, -1.285, -5.415], [-3.837, 2.561, -4.54], [-3.831, 0.004, -4.528], [-1.283, 2.545, -4.514], [-1.284, -0.002, -4.531], [-6.381, -0.001, -4.519], [-3.829, -2.548, -4.52], [-8.942, -0.004, -4.502], [-6.39, -2.554, -4.507], [-2.555, -0.0, -3.619], [-2.562, 2.553, -3.62], [-0.008, -0.002, -3.612], [-7.667, -2.557, -3.608], [-7.659, -0.002, -3.61], [-5.108, -2.554, -3.611], [-5.108, 0.002, -3.617], [-5.11, 2.56, -3.62], [-2.555, 1.278, -2.71], [-2.555, 3.832, -2.71], [-7.665, -3.832, -2.71], [-7.665, -1.278, -2.71], [-7.665, 1.278, -2.71], [-5.11, -1.278, -2.71], [-5.11, 1.278, -2.71], [-2.555, -1.278, -2.71], [-3.832, 3.832, -1.807], [-1.278, 1.278, -1.807], [-8.942, -1.278, -1.807], [-6.387, -3.832, -1.807], [-6.387, -1.278, -1.807], [-6.387, 1.278, -1.807], [-3.832, -1.278, -1.807], [-3.832, 1.278, -1.807], [-1.278, 0.0, -0.903], [-1.278, 2.555, -0.903], [-8.942, 0.0, -0.903], [-6.387, -2.555, -0.903], [-6.387, 0.0, -0.903], [-6.387, 2.555, -0.903], [-3.832, 0.0, -0.903], [-3.832, 2.555, -0.903], [-2.555, 2.555, 0.0], [0.0, 0.0, 0.0], [-7.665, -2.555, 0.0], [-7.665, 0.0, 0.0], [-5.11, -2.555, 0.0], [-5.11, 0.0, 0.0], [-5.11, 2.555, 0.0], [-2.555, 0.0, 0.0], [-2.555, 3.832, 0.903], [-7.665, -3.832, 0.903], [-7.665, -1.278, 0.903], [-7.665, 1.278, 0.903], [-5.11, -1.278, 0.903], [-5.11, 1.278, 0.903], [-2.555, -1.278, 0.903], [-2.555, 1.278, 0.903], [-1.278, 1.278, 1.807], [-8.942, -1.278, 1.807], [-6.387, -3.832, 1.807], [-6.387, -1.278, 1.807], [-6.387, 1.278, 1.807], [-3.832, -1.278, 1.807], [-3.832, 1.278, 1.807], [-3.832, 3.832, 1.807], [-1.278, 2.555, 2.71], [-8.942, 0.0, 2.71], [-6.387, -2.555, 2.71], [-6.387, 0.0, 2.71], [-6.387, 2.555, 2.71], [-3.832, 0.0, 2.71], [-3.832, 2.555, 2.71], [-1.278, 0.0, 2.71], [-0.002, 0.008, 3.612], [-7.665, -2.552, 3.614], [-7.665, 0.006, 3.615], [-5.109, -2.549, 3.616], [-5.108, -0.002, 3.613], [-5.11, 2.548, 3.616], [-2.556, 0.005, 3.618], [-2.557, 2.555, 3.616], [-2.555, 1.282, 4.524], [-7.667, -1.271, 4.52], [-7.665, -3.828, 4.517], [-5.107, 1.269, 4.518], [-5.102, -1.272, 4.529], [-2.553, 3.838, 4.515], [-7.659, 1.283, 4.517], [-2.553, -1.28, 4.519], [-6.386, -3.829, 5.41], [-1.281, 1.285, 5.415], [-8.943, -1.275, 5.423], [-6.377, 1.273, 5.419], [-6.388, -1.272, 5.427], [-3.831, 3.825, 5.424], [-3.832, 1.285, 5.427], [-3.825, -1.277, 5.433], [-6.395, -2.557, 6.313], [-8.933, 0.01, 6.308], [-6.369, 2.541, 6.311], [-1.29, 0.006, 6.302], [-1.284, 2.555, 6.325], [-6.378, 0.008, 6.334], [-3.818, 2.544, 6.345], [-3.838, 0.021, 6.336], [-2.552, 5.107, 7.176], [-5.115, -2.574, 7.173], [-7.71, -2.534, 7.228], [-5.074, 2.531, 7.237], [-7.636, 0.003, 7.246], [-2.584, 0.013, 7.229], [-2.524, 2.57, 7.268], [-5.11, 0.009, 7.288], [-2.597, 3.861, 8.096], [-7.662, -1.265, 8.107], [-5.021, -1.279, 8.098], [-2.557, -1.276, 8.142], [-7.678, 1.309, 8.148], [-7.693, -3.861, 8.148], [-2.486, 1.28, 8.153], [-5.165, 1.293, 8.179], [-3.838, -1.673, 8.853], [-3.806, 3.999, 8.922], [-1.26, 0.972, 8.95], [-6.446, 1.635, 8.977], [-6.389, -2.255, 9.206], [-8.982, -0.156, 9.357], [-3.776, 1.472, 9.94], [-6.662, 0.237, 10.87], [-1.634, -0.447, 11.034], [-7.922, -3.237, 11.104], [-4.406, -0.171, 12.327], [-9.583, -1.018, 12.573], [-5.199, 2.578, 12.981], [-2.128, 1.186, 13.468], [-6.028, -2.512, 13.088], [-6.969, 0.268, 13.693], [-7.044, -4.482, 15.029], [-4.487, -0.253, 15.253], [-3.723, 3.372, 15.488], [-7.875, -1.686, 15.728], [-6.973, 1.986, 15.976], [-1.96, 1.088, 16.34], [-4.545, 1.467, 17.636], [-7.191, -4.582, 17.888], [-6.402, -0.933, 18.056]]}}, {"contact_face": "(112)", "contact_strains_percent": [6.7, -6.9], "area_angstrom2": 52.2, "formula": "B72N73Sb23Ti16", "electron_barrier_eV": 2.56, "hole_barrier_eV": 3.22, "interface_energy_J_per_m2": 3.81, "rough_electron_barriers_at_the_semiconductors_upper_and_lower_faces_from_the_field_in_its_middle_eV": [2.71, 2.41], "k_mesh": [6, 4, 1], "largest_force_eV_per_angstrom": 0.116, "relaxation_settled": true, "thickest_mixed_layer_angstrom": 0.0, "contact_atoms": 39, "contact_atoms_over_3.6_angstrom_from_the_semiconductors": 25, "structure_from_the_learned_potential": {"lattice_angstrom": [[2.555, 5.11, 0.0], [-7.665, 5.11, 0.0], [0.112, 1.274, 33.779]], "species": ["Ti", "Sb", "Sb", "Sb", "Ti", "Sb", "Sb", "Ti", "Ti", "Ti", "Ti", "Sb", "N", "N", "N", "N", "N", "B", "B", "B", "B", "B", "B", "B", "B", "N", "N", "N", "N", "N", "N", "N", "N", "B", "B", "B", "B", "B", "B", "B", "B", "N", "N", "N", "N", "N", "N", "N", "N", "B", "B", "B", "B", "B", "B", "B", "B", "N", "N", "N", "N", "N", "N", "N", "N", "B", "B", "B", "B", "B", "B", "B", "B", "N", "N", "N", "N", "N", "N", "N", "N", "B", "B", "B", "B", "B", "B", "B", "B", "N", "N", "N", "N", "N", "N", "N", "N", "B", "B", "B", "B", "B", "B", "B", "B", "N", "N", "N", "N", "N", "N", "N", "N", "B", "B", "B", "B", "B", "B", "B", "B", "N", "N", "N", "N", "N", "N", "N", "N", "B", "B", "B", "B", "B", "B", "B", "B", "N", "N", "N", "N", "N", "N", "N", "N", "B", "B", "B", "B", "B", "B", "B", "B", "N", "N", "N", "N", "Ti", "Ti", "Sb", "Ti", "Ti", "Sb", "Sb", "Sb", "Sb", "Ti", "Ti", "Sb", "Sb", "Sb", "Sb", "Sb", "Ti", "Ti", "Sb", "Sb", "Sb", "Sb", "Ti", "Ti", "Sb", "Sb", "Sb"], "cartesian_positions_angstrom": [[-5.741, 8.103, -12.95], [-6.82, 5.577, -11.999], [-3.03, 6.969, -11.724], [-1.587, 2.051, -11.673], [-1.092, 4.819, -11.626], [-4.026, 4.274, -11.597], [1.164, 3.406, -10.243], [-3.807, 8.889, -9.742], [-4.934, 6.259, -9.526], [-0.582, 0.939, -9.235], [-2.837, 3.805, -9.182], [-0.842, 5.591, -9.01], [-6.529, 5.233, -8.196], [-3.907, 7.648, -8.155], [-3.942, 5.066, -8.125], [-1.308, 2.544, -8.091], [-1.272, 7.524, -8.114], [-2.572, 7.61, -7.298], [-5.208, 5.11, -7.269], [0.45, 5.148, -7.189], [-2.569, 2.505, -7.179], [2.461, 5.146, -7.161], [-2.776, 5.101, -7.182], [-0.284, 2.583, -7.082], [-4.86, 7.678, -7.082], [0.064, 3.84, -6.381], [-5.146, 3.818, -6.343], [-2.567, 6.366, -6.34], [-2.572, 3.832, -6.317], [-5.142, 6.411, -6.319], [-5.122, 8.932, -6.317], [0.003, 1.328, -6.273], [0.042, 6.374, -6.273], [-1.28, 6.368, -5.415], [-3.864, 3.821, -5.412], [-1.29, 3.866, -5.4], [-3.816, 8.934, -5.393], [-6.387, 6.408, -5.381], [1.288, 3.809, -5.391], [-3.823, 6.375, -5.385], [-1.282, 1.295, -5.338], [-1.283, 7.661, -4.532], [-6.391, 5.107, -4.526], [-3.846, 5.1, -4.527], [-1.28, 5.116, -4.52], [-3.83, 7.653, -4.507], [-1.277, 2.576, -4.504], [1.284, 5.102, -4.506], [1.278, 2.559, -4.495], [-5.109, 7.668, -3.594], [0.01, -0.004, -3.603], [-2.564, 5.106, -3.605], [-2.547, 7.663, -3.606], [-5.118, 5.106, -3.612], [-0.0, 2.563, -3.592], [-0.002, 5.106, -3.599], [-2.565, 2.564, -3.605], [-5.11, 8.942, -2.71], [0.0, 1.278, -2.71], [-2.555, 6.387, -2.71], [-5.11, 3.832, -2.71], [-5.11, 6.387, -2.71], [0.0, 3.832, -2.71], [0.0, 6.387, -2.71], [-2.555, 3.832, -2.71], [-3.832, 6.387, -1.807], [-3.832, 8.942, -1.807], [-1.278, 3.832, -1.807], [-1.278, 6.387, -1.807], [-3.832, 3.832, -1.807], [-6.387, 6.387, -1.807], [1.278, 3.832, -1.807], [-1.278, 1.278, -1.807], [-3.832, 7.665, -0.903], [-6.387, 5.11, -0.903], [-1.278, 5.11, -0.903], [-1.278, 7.665, -0.903], [-3.832, 5.11, -0.903], [-6.387, 7.665, -0.903], [1.278, 5.11, -0.903], [-1.278, 2.555, -0.903], [-2.555, 5.11, 0.0], [-2.555, 7.665, 0.0], [0.0, 2.555, 0.0], [0.0, 5.11, 0.0], [-2.555, 2.555, 0.0], [-5.11, 5.11, 0.0], [-5.11, 7.665, 0.0], [0.0, 0.0, 0.0], [-2.555, 6.387, 0.903], [-5.11, 3.832, 0.903], [0.0, 3.832, 0.903], [0.0, 6.387, 0.903], [-2.555, 3.832, 0.903], [-5.11, 6.387, 0.903], [-5.11, 8.942, 0.903], [0.0, 1.278, 0.903], [-1.278, 3.832, 1.807], [-1.278, 6.387, 1.807], [-6.387, 6.387, 1.807], [1.278, 3.832, 1.807], [-1.278, 1.278, 1.807], [-3.832, 3.832, 1.807], [-3.832, 6.387, 1.807], [-3.832, 8.942, 1.807], [-1.278, 5.11, 2.71], [-1.278, 7.665, 2.71], [-6.387, 7.665, 2.71], [1.278, 5.11, 2.71], [-1.278, 2.555, 2.71], [-3.832, 5.11, 2.71], [-3.832, 7.665, 2.71], [-6.387, 5.11, 2.71], [0.003, 2.539, 3.606], [0.01, 5.117, 3.59], [-5.12, 5.111, 3.601], [-5.106, 7.658, 3.605], [0.008, 0.009, 3.61], [-2.553, 2.554, 3.593], [-2.562, 5.118, 3.602], [-2.56, 7.656, 3.604], [-2.569, 3.838, 4.473], [0.017, 3.833, 4.486], [0.0, 6.386, 4.493], [-5.118, 3.826, 4.503], [-5.107, 8.947, 4.526], [-5.12, 6.386, 4.529], [-2.566, 6.391, 4.527], [0.012, 1.269, 4.543], [-1.286, 3.838, 5.322], [-3.841, 3.811, 5.368], [1.28, 3.826, 5.391], [-3.82, 8.92, 5.403], [-1.252, 6.38, 5.399], [-1.303, 1.297, 5.402], [-3.854, 6.379, 5.435], [-6.371, 6.394, 5.454], [-1.299, 2.587, 6.232], [-1.259, 5.085, 6.266], [-3.828, 2.556, 6.284], [-3.836, 5.066, 6.325], [-3.855, 7.664, 6.356], [-6.345, 5.118, 6.369], [1.283, 2.584, 6.374], [1.267, 5.147, 6.368], [-0.065, 2.831, 7.097], [-5.085, 10.126, 7.133], [-0.057, 4.701, 7.154], [-2.537, 2.826, 7.143], [-2.509, 4.978, 7.184], [-5.052, 4.826, 7.192], [-2.53, 7.57, 7.215], [-5.137, 7.867, 7.288], [-2.525, 6.24, 8.068], [-5.017, 3.662, 8.131], [-5.18, 9.136, 8.195], [-2.467, 2.139, 8.451], [1.212, 5.683, 8.851], [-1.223, 3.691, 8.896], [-4.613, 6.596, 9.215], [-6.24, 4.235, 9.556], [-1.526, 7.135, 9.532], [0.435, 1.757, 10.576], [-3.261, 4.474, 10.886], [-0.236, 5.103, 11.169], [-3.73, 8.461, 12.295], [-2.394, 5.843, 13.162], [1.205, 3.375, 13.165], [-3.032, 2.814, 13.407], [-0.665, 1.199, 13.368], [-5.114, 5.695, 13.743], [-0.551, 4.545, 15.038], [-2.65, 7.411, 15.724], [0.835, 1.792, 15.757], [-3.234, 4.476, 15.774], [-4.951, 9.047, 15.75], [-1.899, 1.704, 16.345], [-4.954, 5.606, 17.82], [0.554, 3.389, 18.382], [-3.754, 2.77, 18.14], [-0.015, 0.466, 18.204], [-1.909, 4.854, 18.395], [-3.783, 8.233, 19.062], [-2.052, 1.371, 19.913]]}, "structure_relaxed_in_r2scan": {"lattice_angstrom": [[2.555, 5.11, 0.0], [-7.665, 5.11, 0.0], [0.113, 1.194, 33.774]], "species": ["Ti", "Sb", "Sb", "Sb", "Ti", "Sb", "Sb", "Ti", "Ti", "Ti", "Ti", "Sb", "N", "N", "N", "N", "N", "B", "B", "B", "B", "B", "B", "B", "B", "N", "N", "N", "N", "N", "N", "N", "N", "B", "B", "B", "B", "B", "B", "B", "B", "N", "N", "N", "N", "N", "N", "N", "N", "B", "B", "B", "B", "B", "B", "B", "B", "N", "N", "N", "N", "N", "N", "N", "N", "B", "B", "B", "B", "B", "B", "B", "B", "N", "N", "N", "N", "N", "N", "N", "N", "B", "B", "B", "B", "B", "B", "B", "B", "N", "N", "N", "N", "N", "N", "N", "N", "B", "B", "B", "B", "B", "B", "B", "B", "N", "N", "N", "N", "N", "N", "N", "N", "B", "B", "B", "B", "B", "B", "B", "B", "N", "N", "N", "N", "N", "N", "N", "N", "B", "B", "B", "B", "B", "B", "B", "B", "N", "N", "N", "N", "N", "N", "N", "N", "B", "B", "B", "B", "B", "B", "B", "B", "N", "N", "N", "N", "Ti", "Ti", "Sb", "Ti", "Ti", "Sb", "Sb", "Sb", "Sb", "Ti", "Ti", "Sb", "Sb", "Sb", "Sb", "Sb", "Ti", "Ti", "Sb", "Sb", "Sb", "Sb", "Ti", "Ti", "Sb", "Sb", "Sb"], "cartesian_positions_angstrom": [[-5.826, 8.211, -13.01], [-6.744, 5.608, -12.042], [-2.879, 7.024, -11.697], [-1.488, 2.11, -11.646], [-1.002, 4.83, -11.471], [-3.938, 4.362, -11.705], [1.234, 3.465, -10.251], [-3.733, 8.963, -9.687], [-4.837, 6.311, -9.592], [-0.509, 1.006, -9.25], [-2.852, 3.769, -9.216], [-0.882, 5.579, -8.944], [-6.548, 5.238, -8.161], [-3.899, 7.654, -8.142], [-3.96, 5.047, -8.149], [-1.301, 2.554, -8.092], [-1.261, 7.511, -8.092], [-2.573, 7.614, -7.308], [-5.218, 5.108, -7.299], [0.422, 5.151, -7.195], [-2.557, 2.499, -7.188], [2.471, 5.152, -7.162], [-2.758, 5.089, -7.244], [-0.238, 2.584, -7.12], [-4.884, 7.672, -7.11], [0.065, 3.85, -6.37], [-5.148, 3.816, -6.351], [-2.568, 6.35, -6.352], [-2.581, 3.826, -6.328], [-5.13, 6.401, -6.325], [-5.126, 8.94, -6.318], [-0.0, 1.324, -6.268], [0.055, 6.365, -6.277], [-1.272, 6.354, -5.444], [-3.866, 3.824, -5.439], [-1.296, 3.861, -5.436], [-3.818, 8.94, -5.419], [-6.386, 6.413, -5.411], [1.29, 3.812, -5.404], [-3.829, 6.367, -5.416], [-1.273, 1.297, -5.36], [-1.289, 7.652, -4.534], [-6.389, 5.114, -4.52], [-3.842, 5.1, -4.516], [-1.278, 5.104, -4.524], [-3.831, 7.656, -4.518], [-1.274, 2.58, -4.506], [1.284, 5.104, -4.5], [1.283, 2.56, -4.497], [-5.106, 7.665, -3.606], [0.003, -0.003, -3.609], [-2.558, 5.106, -3.615], [-2.556, 7.66, -3.617], [-5.115, 5.108, -3.614], [0.002, 2.564, -3.604], [0.002, 5.108, -3.61], [-2.563, 2.561, -3.618], [-5.11, 8.942, -2.71], [0.0, 1.278, -2.71], [-2.555, 6.387, -2.71], [-5.11, 3.832, -2.71], [-5.11, 6.387, -2.71], [0.0, 3.832, -2.71], [0.0, 6.387, -2.71], [-2.555, 3.832, -2.71], [-3.832, 6.387, -1.807], [-3.832, 8.942, -1.807], [-1.278, 3.832, -1.807], [-1.278, 6.387, -1.807], [-3.832, 3.832, -1.807], [-6.387, 6.387, -1.807], [1.278, 3.832, -1.807], [-1.278, 1.278, -1.807], [-3.832, 7.665, -0.903], [-6.387, 5.11, -0.903], [-1.278, 5.11, -0.903], [-1.278, 7.665, -0.903], [-3.832, 5.11, -0.903], [-6.387, 7.665, -0.903], [1.278, 5.11, -0.903], [-1.278, 2.555, -0.903], [-2.555, 5.11, 0.0], [-2.555, 7.665, 0.0], [0.0, 2.555, 0.0], [0.0, 5.11, 0.0], [-2.555, 2.555, 0.0], [-5.11, 5.11, 0.0], [-5.11, 7.665, 0.0], [0.0, 0.0, 0.0], [-2.555, 6.387, 0.903], [-5.11, 3.832, 0.903], [0.0, 3.832, 0.903], [0.0, 6.387, 0.903], [-2.555, 3.832, 0.903], [-5.11, 6.387, 0.903], [-5.11, 8.942, 0.903], [0.0, 1.278, 0.903], [-1.278, 3.832, 1.807], [-1.278, 6.387, 1.807], [-6.387, 6.387, 1.807], [1.278, 3.832, 1.807], [-1.278, 1.278, 1.807], [-3.832, 3.832, 1.807], [-3.832, 6.387, 1.807], [-3.832, 8.942, 1.807], [-1.278, 5.11, 2.71], [-1.278, 7.665, 2.71], [-6.387, 7.665, 2.71], [1.278, 5.11, 2.71], [-1.278, 2.555, 2.71], [-3.832, 5.11, 2.71], [-3.832, 7.665, 2.71], [-6.387, 5.11, 2.71], [0.006, 2.547, 3.613], [0.004, 5.113, 3.603], [-5.113, 5.111, 3.616], [-5.108, 7.663, 3.617], [0.004, 0.004, 3.62], [-2.558, 2.556, 3.604], [-2.561, 5.12, 3.615], [-2.558, 7.661, 3.619], [-2.567, 3.84, 4.487], [0.011, 3.831, 4.49], [-0.002, 6.385, 4.496], [-5.119, 3.831, 4.514], [-5.108, 8.946, 4.529], [-5.108, 6.39, 4.528], [-2.56, 6.393, 4.536], [0.006, 1.27, 4.536], [-1.282, 3.833, 5.354], [-3.842, 3.817, 5.4], [1.274, 3.827, 5.411], [-3.826, 8.925, 5.422], [-1.248, 6.386, 5.432], [-1.307, 1.285, 5.412], [-3.85, 6.384, 5.459], [-6.364, 6.401, 5.452], [-1.294, 2.571, 6.235], [-1.252, 5.084, 6.28], [-3.818, 2.565, 6.305], [-3.834, 5.083, 6.34], [-3.864, 7.673, 6.361], [-6.344, 5.129, 6.358], [1.272, 2.57, 6.373], [1.262, 5.122, 6.347], [-0.069, 2.73, 7.142], [-5.079, 10.182, 7.136], [-0.054, 4.72, 7.187], [-2.529, 2.815, 7.158], [-2.499, 5.004, 7.208], [-5.051, 4.85, 7.215], [-2.54, 7.582, 7.245], [-5.144, 7.89, 7.292], [-2.517, 6.272, 8.086], [-5.042, 3.7, 8.137], [-5.186, 9.167, 8.192], [-2.41, 2.141, 8.443], [1.248, 5.731, 8.873], [-1.184, 3.666, 8.955], [-4.682, 6.594, 9.288], [-6.26, 4.189, 9.606], [-1.532, 7.18, 9.495], [0.385, 1.802, 10.688], [-3.255, 4.45, 10.895], [-0.252, 5.122, 11.184], [-3.849, 8.474, 12.436], [-2.431, 5.856, 13.158], [1.117, 3.431, 13.205], [-3.157, 2.832, 13.426], [-0.736, 1.215, 13.444], [-5.174, 5.77, 13.712], [-0.609, 4.565, 15.097], [-2.686, 7.407, 15.764], [0.814, 1.858, 15.768], [-3.303, 4.508, 15.763], [-4.966, 9.12, 15.79], [-1.921, 1.78, 16.366], [-4.987, 5.702, 17.793], [0.526, 3.49, 18.396], [-3.736, 2.925, 18.132], [-0.025, 0.561, 18.252], [-1.93, 4.974, 18.329], [-3.793, 8.304, 19.016], [-2.101, 1.477, 19.982]]}}], "notes_on_the_results": {"notes": ["the search could add or remove atoms at the chemical potentials given, as if from a reservoir, and the interface energy includes what that gained; had the two crystals been their only source, with pure elements left over, the same cells would give 4.37 J/m², or less if those elements reacted in turn"]}, "run_times": ["structure search with the learned potential PET-MAD, 2 runs (184 to 192 atoms): 833 to 1,491 s each on 16 vCPUs (AMD EPYC).", "r²SCAN relaxation in our DFT code, 2 runs (184 to 192 atoms): 293 to 493 s each on 16 vCPUs (Intel Xeon).", "r²SCAN single point in our DFT code (192 atoms): 1,045 s on 16 vCPUs (Intel Xeon).", "r²SCAN single point in our DFT code (184 atoms): 310 s on 16 vCPUs (Intel Xeon)."]}